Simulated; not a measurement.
{"property": "core-level binding energies and their shifts (XPS)", "surface": "α-cristobalite SiO₂(101) with 4.9 single silanols per nm²", "species": "What this step leaves on the surface.", "step": "Oxidant's insertion, on α-cristobalite SiO₂(101) with 4.9 single silanols per nm²: first Zr(MeCp)₂Me(OMe) binds at O–H and loses Me as CH₄; and in this step O₃ adds across a C–C bond of the grafted group's MeCp", "equation": "O–Zr(MeCp)₂(OMe)* + O₃ → O–Zr(MeCp)(OMe)(MeCpO₃)*", "notation": "A star marks what is bound to the surface. The atoms before a grafted atom count the surface's hydrogens that its ligands have taken, and it may be bonded to more. MeCp is methylcyclopentadienyl, Me is methyl and OMe is methoxo.", "molecules": ["Zr(MeCp)₂Me(OMe), methoxo(methyl)bis(methylcyclopentadienyl)zirconium", "O₃, ozone"], "structure_from": "r²SCAN+rVV10 in our DFT code relaxed it, after a search with a learned potential. In that functional the step's energy is -1.13 eV, where a negative one is downhill. That doesn't show that the step occurs, and the product may have lower forms.", "series": ["Core levels after a step on α-cristobalite SiO₂(101) with 4.9 single silanols per nm²: first M(MeCp)₂Me(OMe) binds at O–H and loses Me as CH₄; and in this step O₃ adds across a C–C bond of the grafted group's MeCp, changing the central atom M"], "slab": "The slab was cut from the bulk crystal, with two sheets of tetrahedra. Its lowest layers are held at the bulk's places, and their cut bonds are capped with H. Its top was annealed with the learned potential PET-MAD-S 1.6, and r²SCAN+rVV10 then chose among several forms. Here its cell has 68 O, 32 Si, 32 H, Zr and 13 C in all, on 1.63 nm², which makes 0.61 of the added species per nm².", "definition": "A binding energy is the energy that takes one electron out of that atom's core shell, with the other electrons relaxed and the nuclei held, as in the main line of an X-ray photoelectron spectrum (XPS). It counts from the clean face's vacuum level, with the substrate's own lines held where they are on the clean face, as spectra are aligned in practice. A measured spectrum counts from the sample's Fermi level, and so lies several eV lower, so it's the distances between the lines here, the substrate's included, that compare with one. A shift is this line less the other, so that a positive one is a higher binding energy. Its initial-state part is the change in the depth of the shell's Kohn–Sham level without a hole, and its final-state part is the rest, which is negative where the hole is better screened. Satellites, multiplets and vibrations are left out.", "method": "Plane-wave PAW DFT in VASP 6.6.1, in r²SCAN, HSE06 and PBEsol, all on that one structure, with a cutoff of 450 eV, real-space projectors, Gaussian smearing of 0.05 eV, the Γ point, and the Coulomb kernel cut off across the vacuum. The PAW files are O, Si_GW, H, Zr_sv and C. Each energy is the difference of two self-consistent total energies, with and without the hole (ΔSCF). The hole is spherical and has no spin, and the rest of the core is frozen. The runs have no spin. The electron leaves the slab. Our own classical correction turns the thin slab, with a hole in every cell, into a thick solid with one hole. It treats the hole as a charge in a layered dielectric (after Komsa and Pasquarello, Phys. Rev. Lett. 110, 095505, 2013), whose permittivity is the slab's own answer to a field in r²SCAN. With a hole the bands' fillings are held, with few or no empty bands, so VASP's warnings of too few bands and of their order are expected. The energy is minimised until a step gains under 3 meV, or for at most 16 steps (twice, if those still gain over 30), in PBEsol from the ground state's orbitals, and then in each other functional from the last one's. That aims at the state which grows out of the ground state, though where the hole pulls an empty level down, electrons can drift into it. Charges are Bader's, from critic2, and count the hole's own. They're only a rough guide to a shift, since a hole makes its atom's basin swell, and the border between two atoms of one element moves easily. So a species' gain of Bader electrons overstates what the hole draws from the slab, most of all where its atom is bonded to the surface. A bond here is a distance within about 0.4 Å of the sum of two covalent radii.", "scale": "The calculation gives only differences, so each functional is made to match one measured line of each element, which no shift depends on: Zr 3d5/2 at 178.8 eV from the Fermi level in zirconium (as given by the X-Ray Data Booklet), with HSE06 made to match r²SCAN on ZrCl4 gas instead; O 1s at 539.9 eV in H2O gas (as given by Ozaki et al., 2016); C 1s at 290.84 eV in CH4 gas (as given by Wang and Chong, 2025); Si 2p3/2 at 107.1 eV in SiH4 gas (our estimate from the 107.3 eV that Ozaki et al., 2016 give for Si 2p, which we take for the doublet's centre). ", "known_errors": "Our lab check was on OH, water and small molecules on oxides, half of them on TiO₂. r²SCAN missed 14 measured shifts between two lines of one element in one sample by 0.30 eV on average, or 11% of their mean size (HSE06 by 0.31 eV and PBEsol by 0.29 eV), and by 1.1 at most, and had the right sign in 14 of the 14 of 0.2 eV or more. It missed 4 distances between lines of unlike elements by 0.34 eV on average, or 0.16% (HSE06 by 0.26 eV and PBEsol by 0.53 eV), and by 0.5 at most. That met our own marks. It had no case like this one, with such a species on this sort of substrate, so these values' errors may be larger. A transition metal's own line in a compound is less sure: r²SCAN missed 6 measured shifts of Ti, Cr, Fe and Co between gases by 0.45 eV on average, or 18% (HSE06 by 0.30 eV). The scale of Zr is set in a metallic crystal, and carries over to other materials less well. On such scales r²SCAN's binding energies of gases were off from measurements by -0.1 to +0.1 eV for Sn, -1.2 to -0.3 eV for Ti, -1.1 to -0.3 eV for Cr, +0.3 to +0.4 eV for Fe and +0.2 to +0.9 eV for Co (at most 0.3%), and no other element was tested. A distance between such a line and another element's has that error too, and shifts between like compounds should be surer. On the molecules by which we chose the PAW files, r²SCAN's shifts differed on average from those of all-electron PySCF, whose whole core relaxes, by 0.05 eV for Zr (2%; 4 molecules; 0.05 eV in the final-state part alone), 0.03 eV for O (2%; 8 molecules; 0.05 eV in the final-state part alone), 0.05 eV for C (1%; 10 molecules; 0.03 eV in the final-state part alone) and 0.18 eV for Si (7%; 6 molecules; 0.11 eV in the final-state part alone). In tests on a few insulators and semiconductors, a line moved by 0.03 eV on average and 0.16 at most with the holes twice as far apart, at the same coverage (21 holes, in PBEsol); by 0.03 eV on average and 0.10 at most with a thicker slab (9 holes, in PBEsol); by 0.01 eV on average and 0.08 at most with a finer k-mesh (15 holes, in PBEsol); by 0.03 eV on average and 0.13 at most with a cutoff of 600 eV and exact projectors (9 holes, in r²SCAN). Between our thin slabs of one compound, the distance of the substrate's own lines from each other varies by up to about 0.4 eV (0.7 in SrTiO₃). No shift of a surface species from a free molecule was checked against measurements, and such a one also has the error of the face's vacuum level. The lines are for this coverage, and include the field of the species in the other cells. In three PBEsol tests outside metals, a quarter of the coverage moved a line by 0.14 to 0.37 eV, or 14 to 27% of the species' change to the vacuum level. A line also depends on its structure: bonds 0.02 Å shorter moved one molecule's Hf 4f by 0.22 eV.", "not_calculated": "The lines of 3 further sorts of atom in or beside the species.", "substrate": {"about": "Its own lines are of a hole on one atom near the clean slab's middle, which is only 4 Å under its outermost atoms, moved by their initial-state shifts to the mean of that element's atoms there.", "binding_energy_eV": {"Si 2p3/2": {"r²SCAN": 108.64, "HSE06": 108.69, "PBEsol": 108.4}, "O 1s": {"r²SCAN": 537.97, "HSE06": 537.95, "PBEsol": 537.94}}, "electronic_permittivity_in_the_slab's_middle_in_r²SCAN": 2.2, "change_of_the_vacuum_level_from_the_clean_face's_in_r²SCAN_eV": -0.88}, "lines": [{"line": "Zr 3d5/2", "atom": "Zr1", "which_is": "Zr in C13H17O4Zr, bonded to O and 6 C, and to O of the surface", "atoms_like_it_with_itself": 1, "bond_lengths_ang": {"O": [2.0], "C": [2.3, 2.49, 2.5, 2.52, 2.52, 2.54], "surface O": [1.96]}, "height_over_the_clean_face's_outermost_heavy_atom_ang": 1.9, "binding_energy_eV": {"r²SCAN": 187.17, "HSE06": 187.12, "PBEsol": 186.92}, "shifts": [{"from": "free Zr(MeCp)2Me(OMe)'s Zr bonded to O and 11 C", "eV": {"r²SCAN": 1.38, "HSE06": 1.49, "PBEsol": 1.32}, "initial-state_part_in_r²SCAN_eV": 1.81, "final-state_part_in_r²SCAN_eV": -0.43}], "in_r²SCAN": {"bader_charge_without_and_with_the_hole_e": [2.33, 2.21], "species'_gain_of_bader_electrons_with_the_hole": 0.21, "correction_for_the_hole's_images_already_included_eV": 2.29}}, {"line": "O 1s", "atom": "O2", "which_is": "O in C13H17O4Zr, bonded to C and Zr", "atoms_like_it_with_itself": 1, "bond_lengths_ang": {"C": [1.43], "Zr": [2.0]}, "hydrogen_bonds": ["accepted from O, 1.80 Å from the H", "accepted from O, 1.96 Å from the H"], "height_over_the_clean_face's_outermost_heavy_atom_ang": 1.6, "binding_energy_eV": {"r²SCAN": 537.76, "HSE06": 537.73, "PBEsol": 537.89}, "shifts": [{"from": "the substrate's own line", "eV": {"r²SCAN": -0.21, "HSE06": -0.22, "PBEsol": -0.05}, "initial-state_part_in_r²SCAN_eV": 0.65, "final-state_part_in_r²SCAN_eV": -0.86}, {"from": "free Zr(MeCp)2Me(OMe)'s O bonded to C and Zr", "eV": {"r²SCAN": 1.39, "HSE06": 1.46, "PBEsol": 1.35}, "initial-state_part_in_r²SCAN_eV": 2.03, "final-state_part_in_r²SCAN_eV": -0.64}], "in_r²SCAN": {"bader_charge_without_and_with_the_hole_e": [-1.23, -0.73], "species'_gain_of_bader_electrons_with_the_hole": 0.13, "correction_for_the_hole's_images_already_included_eV": 2.25}}, {"line": "C 1s", "atom": "C3", "which_is": "C in C13H17O4Zr, bonded to H, O and 2 C", "atoms_like_it_with_itself": 2, "bond_lengths_ang": {"H": [1.09], "O": [1.44], "C": [1.5, 1.56]}, "height_over_the_clean_face's_outermost_heavy_atom_ang": 1.8, "binding_energy_eV": {"r²SCAN": 292.17, "HSE06": 292.31, "PBEsol": 292.17}, "shifts": [{"from": "free Zr(MeCp)2Me(OMe)'s C bonded to H, 2 C and Zr (the mean of 8 such atoms, at 289.76 eV in r²SCAN, which lie from 289.57 to 289.90)", "eV": {"r²SCAN": 2.41, "HSE06": 2.47, "PBEsol": 2.31}, "initial-state_part_in_r²SCAN_eV": 2.56, "final-state_part_in_r²SCAN_eV": -0.15}], "in_r²SCAN": {"bader_charge_without_and_with_the_hole_e": [0.41, -0.59], "species'_gain_of_bader_electrons_with_the_hole": 0.07, "range_of_the_like_atoms'_initial-state_shifts_from_this_one_eV": [0.0, 0.23], "correction_for_the_hole's_images_already_included_eV": 2.27}}, {"line": "O 1s", "atom": "O4", "which_is": "O in C13H17O4Zr, bonded to C and O", "atoms_like_it_with_itself": 2, "bond_lengths_ang": {"C": [1.45], "O": [1.47]}, "hydrogen_bonds": ["accepted from O, 1.78 Å from the H"], "height_over_the_clean_face's_outermost_heavy_atom_ang": 1.8, "doubt": "Its energy was slow to settle, probably as electrons drifted into a level that the hole pulls down. So every functional's value may include some or all of that transfer, and a measured line may be split, or lie higher. ", "binding_energy_eV": {"r²SCAN": 539.3, "HSE06": 539.54, "PBEsol": 539.35}, "shifts": [{"from": "the substrate's own line", "eV": {"r²SCAN": 1.33, "HSE06": 1.59, "PBEsol": 1.41}, "initial-state_part_in_r²SCAN_eV": 2.24, "final-state_part_in_r²SCAN_eV": -0.91}, {"from": "free O3's O bonded to O", "eV": {"r²SCAN": -2.45, "HSE06": -2.22, "PBEsol": -2.42}, "initial-state_part_in_r²SCAN_eV": -0.34, "final-state_part_in_r²SCAN_eV": -2.11}], "in_r²SCAN": {"bader_charge_without_and_with_the_hole_e": [-0.58, -0.35], "species'_gain_of_bader_electrons_with_the_hole": 0.08, "correction_for_the_hole's_images_already_included_eV": 2.27}}, {"line": "O 1s", "atom": "O5", "which_is": "O in C13H17O4Zr, bonded to 2 O", "atoms_like_it_with_itself": 1, "bond_lengths_ang": {"O": [1.42, 1.47]}, "height_over_the_clean_face's_outermost_heavy_atom_ang": 2.6, "doubt": "Its energy was slow to settle, probably as electrons drifted into a level that the hole pulls down. So every functional's value may include some or all of that transfer, and a measured line may be split, or lie higher. ", "binding_energy_eV": {"r²SCAN": 540.35, "HSE06": 540.66, "PBEsol": 540.37}, "shifts": [{"from": "the substrate's own line", "eV": {"r²SCAN": 2.38, "HSE06": 2.71, "PBEsol": 2.43}, "initial-state_part_in_r²SCAN_eV": 3.27, "final-state_part_in_r²SCAN_eV": -0.89}, {"from": "free O3's O bonded to 2 O", "eV": {"r²SCAN": -6.95, "HSE06": -6.86, "PBEsol": -6.88}, "initial-state_part_in_r²SCAN_eV": -4.33, "final-state_part_in_r²SCAN_eV": -2.62}], "in_r²SCAN": {"bader_charge_without_and_with_the_hole_e": [-0.06, 0.0], "species'_gain_of_bader_electrons_with_the_hole": 0.08, "correction_for_the_hole's_images_already_included_eV": 2.27}}, {"line": "C 1s", "atom": "C6", "which_is": "C in C13H17O4Zr, bonded to 3 H and O", "atoms_like_it_with_itself": 1, "bond_lengths_ang": {"H": [1.09, 1.09, 1.09], "O": [1.43]}, "height_over_the_clean_face's_outermost_heavy_atom_ang": 2.3, "binding_energy_eV": {"r²SCAN": 292.37, "HSE06": 292.39, "PBEsol": 292.29}, "shifts": [{"from": "free Zr(MeCp)2Me(OMe)'s C bonded to 3 H and O", "eV": {"r²SCAN": 0.66, "HSE06": 0.71, "PBEsol": 0.61}, "initial-state_part_in_r²SCAN_eV": 1.25, "final-state_part_in_r²SCAN_eV": -0.59}], "in_r²SCAN": {"bader_charge_without_and_with_the_hole_e": [0.49, -0.58], "species'_gain_of_bader_electrons_with_the_hole": 0.09, "correction_for_the_hole's_images_already_included_eV": 2.28}}, {"line": "C 1s", "atom": "C7", "which_is": "C in C13H17O4Zr, bonded to H, 2 C and Zr", "atoms_like_it_with_itself": 1, "bond_lengths_ang": {"H": [1.09], "C": [1.49, 1.53], "Zr": [2.3]}, "height_over_the_clean_face's_outermost_heavy_atom_ang": 2.7, "binding_energy_eV": {"r²SCAN": 289.63, "HSE06": 289.71, "PBEsol": 289.75}, "shifts": [{"from": "free Zr(MeCp)2Me(OMe)'s C bonded to H, 2 C and Zr (the mean of 4 such atoms, at 289.81 eV in r²SCAN, which lie from 289.75 to 289.90)", "eV": {"r²SCAN": -0.17, "HSE06": -0.18, "PBEsol": -0.14}, "initial-state_part_in_r²SCAN_eV": 0.47, "final-state_part_in_r²SCAN_eV": -0.64}], "in_r²SCAN": {"bader_charge_without_and_with_the_hole_e": [-0.33, -1.18], "species'_gain_of_bader_electrons_with_the_hole": 0.09, "correction_for_the_hole's_images_already_included_eV": 2.3}}, {"line": "C 1s", "atom": "C8", "which_is": "C in C13H17O4Zr, bonded to H, 2 C and Zr", "atoms_like_it_with_itself": 4, "bond_lengths_ang": {"H": [1.08], "C": [1.41, 1.42], "Zr": [2.52]}, "height_over_the_clean_face's_outermost_heavy_atom_ang": 3.9, "binding_energy_eV": {"r²SCAN": 290.56, "HSE06": 290.7, "PBEsol": 290.61}, "shifts": [{"from": "free Zr(MeCp)2Me(OMe)'s C bonded to H, 2 C and Zr (the mean of 8 such atoms, at 289.76 eV in r²SCAN, which lie from 289.57 to 289.90)", "eV": {"r²SCAN": 0.8, "HSE06": 0.85, "PBEsol": 0.76}, "initial-state_part_in_r²SCAN_eV": 1.29, "final-state_part_in_r²SCAN_eV": -0.49}], "in_r²SCAN": {"bader_charge_without_and_with_the_hole_e": [-0.23, -1.26], "species'_gain_of_bader_electrons_with_the_hole": 0.11, "range_of_the_like_atoms'_initial-state_shifts_from_this_one_eV": [-0.17, 0.12], "correction_for_the_hole's_images_already_included_eV": 2.35}}, {"line": "C 1s", "atom": "C9", "which_is": "C in C13H17O4Zr, bonded to 3 C and Zr", "atoms_like_it_with_itself": 1, "bond_lengths_ang": {"C": [1.42, 1.42, 1.5], "Zr": [2.5]}, "height_over_the_clean_face's_outermost_heavy_atom_ang": 2.9, "binding_energy_eV": {"r²SCAN": 290.84, "HSE06": 290.99, "PBEsol": 290.94}, "shifts": [{"from": "free Zr(MeCp)2Me(OMe)'s C bonded to 3 C and Zr", "eV": {"r²SCAN": 0.88, "HSE06": 0.93, "PBEsol": 0.86}, "initial-state_part_in_r²SCAN_eV": 1.36, "final-state_part_in_r²SCAN_eV": -0.48}], "in_r²SCAN": {"bader_charge_without_and_with_the_hole_e": [-0.12, -1.25], "species'_gain_of_bader_electrons_with_the_hole": 0.1, "correction_for_the_hole's_images_already_included_eV": 2.32}}, {"line": "O 1s", "atom": "O10", "which_is": "surface O bonded to Si, and to Zr of the species", "atoms_like_it_with_itself": 1, "bond_lengths_ang": {"Si": [1.61], "species Zr": [1.96]}, "height_over_the_clean_face's_outermost_heavy_atom_ang": 0.2, "binding_energy_eV": {"r²SCAN": 537.0, "HSE06": 536.98, "PBEsol": 537.06}, "shifts": [{"from": "the substrate's own line", "eV": {"r²SCAN": -0.97, "HSE06": -0.97, "PBEsol": -0.89}, "initial-state_part_in_r²SCAN_eV": -0.15, "final-state_part_in_r²SCAN_eV": -0.82}], "in_r²SCAN": {"bader_charge_without_and_with_the_hole_e": [-1.46, -0.83], "correction_for_the_hole's_images_already_included_eV": 2.18}}], "agreement_of_the_functionals": {"shifts_whose_sign_they_agree_on": 12, "shifts_whose_sign_they_disagree_on": 0, "other_shifts_within_0.1_eV_of_zero_in_one_or_more": 1, "their_mean_span": "0.15 eV, or 9% of the shifts' mean size"}, "clean_face's_top_atoms'_binding_energies_in_r²SCAN_eV": ["O bonded to H and Si, 0.3 Å deep: 538.52", "O bonded to 2 Si, 1.3 Å deep: 538.13", "O bonded to 2 Si, 1.9 Å deep: 538.04", "O bonded to 2 Si, 2.9 Å deep: 537.98"], "structure": {"about": "In Å, with z along the outward normal. The atoms with lines are numbered, and the rest of the species and the slab's nearest atoms follow.", "cell_ang": [[12.857, 0.0, 0.0], [-2.052, 12.692, 0.0], [0.0, 0.0, 24.0]], "atoms": ["Zr1 0.00 0.00 0.00", "O2 -1.89 0.53 -0.35", "C3 -0.26 3.98 -0.09", "O4 2.10 3.95 -0.16", "O5 1.54 5.05 0.64", "C6 -3.12 0.59 0.38", "C7 0.90 1.97 0.77", "C8 -0.75 -1.35 2.00", "C9 -0.52 -2.26 0.93", "O10 0.78 -0.30 -1.77", "C -0.15 2.49 1.69", "C -0.84 3.53 1.21", "C -2.01 4.24 1.80", "C 0.98 3.05 -0.32", "H -0.38 2.02 2.65", "H -2.29 3.81 2.76", "H -2.87 4.21 1.13", "H -1.77 5.30 1.96", "H -0.96 4.03 -0.93", "H 1.08 2.70 -1.35", "H 1.87 1.79 1.23", "C -1.54 -3.10 0.22", "C 0.87 -2.24 0.65", "C 1.49 -1.33 1.53", "C 0.49 -0.78 2.37", "H -1.70 -1.13 2.45", "H -1.77 -3.99 0.81", "H -1.15 -3.44 -0.75", "H -2.47 -2.57 0.04", "H 1.34 -2.80 -0.14", "H 2.54 -1.08 1.55", "H 0.65 -0.05 3.15", "H -3.94 0.80 -0.31", "H -3.06 1.38 1.13", "H -3.32 -0.37 0.87", "O 0.32 5.30 -0.04", "Si 1.01 0.22 -3.27", "H 2.52 5.00 -1.53", "H -2.47 -0.47 -1.72", "H -2.45 2.03 -1.49", "H 2.07 -4.12 -1.92", "O -1.44 4.33 -3.25", "O 1.14 -4.16 -2.19", "O -0.32 1.05 -3.68", "O 2.28 1.21 -3.24", "O -3.02 2.73 -1.84", "O 1.20 -0.97 -4.35", "O -3.09 -1.04 -2.20", "O 2.78 5.54 -2.30", "H -5.58 2.51 -1.90", "Si -2.74 3.35 -3.31", "O 1.05 4.41 -4.07", "O -2.00 -2.88 -3.81", "O -6.44 2.20 -2.20", "Si -0.41 5.07 -4.26", "O 3.46 3.50 -3.86", "Si 2.58 4.84 -3.76"]}, "run_times": ["the ground state of a slab in VASP, in PBEsol and then r²SCAN and then HSE06, with its answer to a field (146 atoms): 2,264 s on 16 vCPUs (Intel Xeon).", "a core hole of a slab in VASP, in PBEsol and then r²SCAN and then HSE06, 10 runs (146 atoms): 899 to 1,505 s each on 16 vCPUs (AMD EPYC, Intel Xeon)."]}